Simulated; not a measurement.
{"material": "amorphous Si₉₃B₇ oxynitride with 79% N", "family": "silicate glasses and oxynitrides", "design": {"base": "Si", "second": "B", "second_percent": 7, "third": null, "third_percent": 0, "fourth": null, "fourth_percent": 0, "nitrogen": 79}, "nominal_atomic_percent": {"B": 2.91, "N": 46.2, "O": 12.28, "Si": 38.61}, "method": "One cell of this glass, which learned potentials quenched from the melt and DFT then relaxed. One cell's values scatter about the glass's. Springs kept the hot anions from pairing. So fast a quench leaves more disorder than a real glass has, and the composition may really crystallise or unmix. VASP then calculated the cells in r²SCAN+rVV10 at one k-point, without spin. A cell counts as relaxed if no force is over 0.15 eV/Å. A learned potential proposes how the ions follow a strain or a field, and directions in which it slides are pinned. That can leave one cell's modulus a fifth too high. The moduli are Voigt's averages, an upper bound. Neighbours are counted within 1.32 times the cation's usual distance to its three nearest anions, and their means are over the cations. The mean bond length averages each kind of bond's median. The formation energy is from the elements' crystals and molecules, whose runs had their own cutoff and k-meshes, with no correction. The electrons' responses are plain r²SCAN's. The spectrum is of independent electrons on a finer mesh, with the empty bands raised by HSE06's shift. Tauc's line is fitted where α is 30,000 to 200,000 per cm, and no gap is given where it ends well below the cells' lowest transitions. The index is at 633 nm, from ε∞ in a finite field, with that spectrum's dispersion.", "check_against_measurements": {"summary": "Against measurements on dense films and bulk glasses of oxides and oxynitrides, this method's mean error, and its root-mean-square error in a change, were: density 1% low and 5% (45 cases); Young's modulus 18% low and 21% (29 cases); index 1% high and 3% (34 cases); dielectric constant κ 3% low and 37% (76 cases); Tauc gap 13% low and 23% (31 cases, and 1 with no value). Over amorphous materials of all sorts, they were 1% high and 2% for 50 bond lengths, and 1% high and 13% for 53 coordination numbers. No formation energy or thermal conductivity was compared.", "properties": {"density": {"bar": "met", "least_change_taken_as_resolved": "12%"}, "Young's modulus": {"bar": "missed, with an error in a change of 21% (23% among films), against a bar of 11% and 64% for predicting no change", "least_change_taken_as_resolved": "26%"}, "refractive index": {"bar": "missed, with an error in a change of 4.1% among films, against a bar of 3.5% and 19% for predicting no change", "least_change_taken_as_resolved": "7%"}, "dielectric constant κ": {"bar": "missed, with an error in a change of 37% (45% among films), against a bar of 15% and 90% for predicting no change", "least_change_taken_as_resolved": "57%"}, "Tauc gap": {"bar": "missed, with an error in a change of 23%, against a bar of 9% and 39% for predicting no change", "least_change_taken_as_resolved": "26%"}, "mean bond length": {"bar": "missed, with an error in a change of 2.7% among films, against a bar of 2% and 22% for predicting no change", "least_change_taken_as_resolved": "4%"}, "mean coordination number": {"bar": "missed, with an error in a change of 13% (15% among films), against a bar of 10% and 69% for predicting no change", "least_change_taken_as_resolved": "17%"}}}, "atoms_in_the_cell": {"B": 3, "N": 47, "O": 12, "Si": 39}, "density_g_per_cm3": 2.86, "youngs_modulus_gpa": 204.033, "mean_coordination": 3.929, "mean_bond_length_angstrom": 1.713, "formation_energy_ev_per_atom": -1.359, "static_dielectric_constant": 7.593, "refractive_index": 1.929, "tauc_gap_ev": 4.289, "bulk_modulus_gpa": 132.489, "shear_modulus_gpa": 82.051, "electronic_dielectric_constant": 3.621, "hse06_gap_between_levels_at_gamma_ev": 3.755, "failures": [], "structure_from_the_learned_potential": {"cubic_cell_side_angstrom": 10.474, "positions_angstrom": {"B": [[1.856, 7.735, 7.563], [2.033, 7.048, 0.5], [0.611, 8.81, 9.43]], "N": [[7.225, 5.733, 8.619], [0.729, 8.756, 5.352], [9.634, 9.391, 3.039], [6.587, 6.521, 5.901], [3.694, 2.355, 7.223], [1.77, 6.624, 3.858], [5.794, 8.967, 6.956], [4.444, 0.958, 2.779], [7.035, 3.881, 6.415], [5.311, 3.388, 1.932], [1.354, 6.487, 6.791], [9.559, 5.036, 7.055], [4.835, 7.705, 9.431], [7.432, 5.102, 3.457], [8.39, 6.057, 0.773], [1.815, 3.138, 0.701], [5.242, 9.087, 1.332], [4.605, 5.184, 7.709], [4.108, 3.526, 9.787], [5.591, 6.007, 0.842], [1.955, 9.787, 3.011], [8.383, 7.917, 7.697], [3.191, 7.401, 1.54], [6.857, 2.358, 4.024], [0.56, 0.468, 0.967], [8.624, 1.421, 0.04], [3.278, 7.724, 7.562], [7.003, 3.692, 10.404], [0.942, 8.688, 8.033], [4.625, 3.015, 4.814], [9.389, 3.196, 4.791], [3.13, 4.841, 2.27], [7.281, 10.403, 8.661], [4.837, 6.115, 3.516], [9.786, 9.407, 9.701], [7.813, 9.727, 0.86], [0.82, 6.174, 1.119], [1.951, 4.208, 8.418], [7.282, 7.638, 3.043], [1.491, 8.422, 0.099], [10.243, 6.163, 9.068], [5.708, 1.217, 0.277], [2.712, 6.051, 9.943], [4.383, 10.469, 8.317], [1.803, 2.146, 3.257], [0.325, 0.664, 5.037], [3.002, 0.299, 0.711]], "O": [[1.953, 0.259, 7.025], [8.019, 8.846, 5.395], [9.742, 3.985, 10.429], [1.978, 1.486, 9.139], [8.682, 3.121, 2.117], [9.559, 10.393, 7.204], [6.951, 10.037, 3.358], [0.645, 4.326, 2.997], [3.189, 0.843, 5.025], [9.649, 6.461, 3.26], [6.216, 1.277, 6.486], [1.685, 3.068, 5.613]], "Si": [[7.142, 8.06, 6.5], [4.862, 4.996, 2.106], [3.219, 6.453, 2.958], [4.693, 7.577, 0.659], [1.244, 7.215, 5.323], [6.272, 5.309, 7.206], [5.47, 2.938, 0.255], [0.483, 9.811, 3.961], [0.708, 5.28, 7.846], [6.767, 9.118, 2.021], [8.535, 3.026, 0.483], [5.274, 2.36, 3.292], [9.453, 10.427, 0.587], [0.598, 2.267, 4.63], [8.083, 3.428, 3.555], [4.503, 8.771, 8.106], [8.229, 9.128, 3.847], [2.847, 0.734, 3.434], [1.765, 9.679, 1.26], [9.988, 5.61, 0.166], [8.805, 6.323, 8.139], [3.827, 6.495, 8.685], [0.604, 5.925, 2.768], [3.651, 3.77, 8.113], [3.211, 2.374, 5.589], [8.782, 9.507, 8.33], [1.774, 1.461, 0.26], [6.156, 2.604, 5.574], [6.393, 6.336, 4.162], [1.946, 3.566, 2.336], [7.197, 0.487, 10.276], [2.997, 0.953, 8.005], [6.973, 5.428, 10.35], [8.236, 6.294, 2.465], [5.984, 0.103, 7.557], [2.537, 4.31, 10.125], [0.565, 9.994, 6.62], [4.595, 0.246, 1.206], [8.732, 3.964, 6.123]]}}, "structure_relaxed_by_dft": {"cubic_cell_side_angstrom": 10.472, "positions_angstrom": {"B": [[1.847, 7.741, 7.56], [2.035, 7.049, 0.505], [0.609, 8.808, 9.423]], "N": [[7.225, 5.729, 8.617], [0.739, 8.75, 5.353], [9.634, 9.379, 3.049], [6.588, 6.511, 5.906], [3.693, 2.353, 7.222], [1.771, 6.63, 3.85], [5.783, 8.967, 6.951], [4.438, 0.962, 2.768], [7.027, 3.88, 6.415], [5.319, 3.386, 1.933], [1.355, 6.477, 6.789], [9.549, 5.033, 7.058], [4.835, 7.707, 9.428], [7.437, 5.096, 3.462], [8.389, 6.061, 0.776], [1.818, 3.133, 0.709], [5.243, 9.09, 1.328], [4.598, 5.187, 7.705], [4.113, 3.522, 9.786], [5.598, 6.009, 0.837], [1.956, 9.783, 3.009], [8.37, 7.916, 7.699], [3.2, 7.399, 1.542], [6.86, 2.355, 4.023], [0.561, 0.464, 0.958], [8.623, 1.43, 0.025], [3.261, 7.738, 7.568], [7.007, 3.694, 10.395], [0.929, 8.693, 8.026], [4.618, 3.009, 4.808], [9.393, 3.197, 4.784], [3.137, 4.831, 2.281], [7.274, 10.395, 8.657], [4.846, 6.12, 3.511], [9.779, 9.394, 9.706], [7.813, 9.744, 0.863], [0.82, 6.169, 1.124], [1.952, 4.211, 8.42], [7.281, 7.635, 3.041], [1.493, 8.418, 0.096], [10.244, 6.171, 9.064], [5.706, 1.222, 0.272], [2.716, 6.047, 9.954], [4.38, 0.008, 8.314], [1.802, 2.146, 3.264], [0.328, 0.66, 5.035], [2.999, 0.294, 0.702]], "O": [[1.95, 0.265, 7.021], [8.007, 8.838, 5.395], [9.746, 3.994, 10.422], [1.968, 1.497, 9.137], [8.687, 3.127, 2.106], [9.556, 10.402, 7.209], [6.954, 10.042, 3.352], [0.647, 4.329, 3.011], [3.205, 0.832, 5.024], [9.649, 6.456, 3.272], [6.215, 1.287, 6.496], [1.68, 3.053, 5.625]], "Si": [[7.13, 8.052, 6.503], [4.871, 4.994, 2.099], [3.223, 6.45, 2.961], [4.698, 7.574, 0.657], [1.24, 7.203, 5.32], [6.267, 5.306, 7.209], [5.474, 2.943, 0.251], [0.488, 9.801, 3.963], [0.706, 5.276, 7.841], [6.77, 9.12, 2.011], [8.535, 3.032, 0.473], [5.278, 2.354, 3.289], [9.451, 10.431, 0.577], [0.594, 2.264, 4.628], [8.088, 3.419, 3.551], [4.491, 8.779, 8.107], [8.227, 9.13, 3.854], [2.847, 0.728, 3.435], [1.763, 9.669, 1.26], [9.987, 5.621, 0.164], [8.804, 6.325, 8.135], [3.815, 6.495, 8.687], [0.606, 5.928, 2.772], [3.652, 3.767, 8.11], [3.211, 2.366, 5.588], [8.781, 9.504, 8.331], [1.773, 1.459, 0.261], [6.151, 2.607, 5.569], [6.396, 6.328, 4.167], [1.945, 3.566, 2.342], [7.192, 0.498, 10.266], [2.987, 0.96, 8.006], [6.974, 5.432, 10.346], [8.24, 6.291, 2.469], [5.979, 0.104, 7.556], [2.533, 4.305, 10.128], [0.562, 9.987, 6.621], [4.593, 0.247, 1.201], [8.728, 3.963, 6.122]]}}, "run_times": ["melt and quench on the learned potential PET-MAD-S 1.6 (with VASP's single points, to correct its pressure), 6 runs (99 to 101 atoms): 4,645 to 6,589 s each on 4 vCPUs (AMD EPYC, Intel Xeon).", "r²SCAN+rVV10 relaxation in VASP, 6 runs (99 to 101 atoms): 243 to 451 s each on 16 vCPUs (AMD EPYC, Intel Xeon).", "r²SCAN response to a field in VASP, 4 runs (99 to 101 atoms): 443 to 979 s each on 16 vCPUs (AMD EPYC, Intel Xeon).", "r²SCAN+rVV10 force constants in VASP, 4 runs (99 to 101 atoms): 462 to 983 s each on 16 vCPUs (AMD EPYC, Intel Xeon).", "r²SCAN+rVV10 elastic constants in VASP, 6 runs (99 to 101 atoms): 533 to 922 s each on 16 vCPUs (AMD EPYC, Intel Xeon).", "HSE06 levels in VASP, 4 runs (99 to 101 atoms): 79 to 141 s each on 16 vCPUs (AMD EPYC, Intel Xeon).", "r²SCAN optical spectrum in VASP, 4 runs (99 to 101 atoms): 405 to 580 s each on 16 vCPUs (AMD EPYC, Intel Xeon)."]}